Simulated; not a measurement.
{"formula": "Zr2Mn3Sn", "space_group": "P6_3/mmc", "property": "Mössbauer parameters", "of": {"nucleus": "119Sn"}, "method": {"name": "r²SCAN", "program": "dft", "known_error": "In our tests its isomer shifts missed 27 measured ones by 0.12 mm/s on average, and its splittings were typically a quarter off, and too large for tin(II)."}, "notes": ["The parameters are for atoms at rest. Velocities are for the γ ray of 23.87 keV. The splitting has the sign of eQVzz, for the excited level's tabulated quadrupole moment Q of −132 mb (Stone, IAEA, INDC(NDS)-0833, 2021).", "The hyperfine field rests on the calculated magnetic order, leaves out its orbital and dipolar parts, and isn't given as a value. At Sb in Pd₂MnSb it was 15% too large (Phys. Rev. C 13, OSTI 7362589).", "The isomer shift is against CaSnO₃ or SnO₂, from the density at the nucleus by a straight line that is fitted to the measured shifts of 27 sites. How well it ranks similar crystals hasn't been tested.", "Spin–orbit coupling is left out, which can move the gradients at and beside Sn. In our tests it moved some heavy elements' by next to nothing, and Bi's in Bi₂Se₃ by over half.", "The gradients are those of the magnetic state, whose order, uneven filling of the orbitals or slight distortion can give a site a gradient or an asymmetry that the structure's symmetry forbids.", "The remaining notes are on the crystal's structure and ground state.", "r²SCAN can give a metal moments that are too large, or that the real one lacks, and can choose the wrong order.", "r²SCAN's large moments on Mn made several metals' volumes over 5% too large in our tests."], "caution": "The crystal's structure or ground state is in some doubt; see the notes after the results.", "structure": {"cell": {"a": 5.441, "c": 8.61}, "sites": [["Zr", "4f", "1/3", "2/3", 0.0549], ["Mn", "6h", 0.8244, 0.6488, 0.25], ["Sn", "2a", 0, 0, 0]], "relaxed_in": "r²SCAN", "starting_structure": "a guess, made by putting other elements into a known structure and scaling its cell"}, "values": {"sites": {"Sn": {"isomer_shift_mm_per_s": 1.51, "quadrupole_splitting_mm_per_s": 0.34, "Vzz_1e21_V_per_m2": -4.12, "asymmetry": 0.25, "Vzz_axis": "along c", "contact_hyperfine_field_T": null}}}, "ground_state": {"method": "r²SCAN", "program": "dft", "energy_above_hull_meV_per_atom": 18, "magnetic_order": "antiferromagnetic"}, "notes_on_the_results": {"notes": ["At Sn the calculation gives a contact hyperfine field of zero.", "By Löwdin's projections, Sn's valence shell holds 1.41 s and 3.57 p electrons, of which the p orbital along the axis of Vzz holds 1.24 electrons, and the two across it 1.16 each on average. These counts move charge from anions to cations, so they compare only between sites with like neighbours, and to about 0.03 electron. In our tests an imbalance of under 0.2 electron followed the gradient poorly. In a few test crystals an s electron was worth about +3.6 mm/s of shift, and a p electron −0.4.", "The remaining notes are on the crystal's structure and ground state.", "In its magnetic order, a distortion shifts atoms by up to 0.04 Å, which is averaged out in the structure that is given."]}, "run_times": {"this_property": ["r²SCAN single point with electric field gradients, 2 runs (24 atoms, spin-polarised): 49 s (224 k-points) and 1.8 min (450 k-points) on 16 vCPUs.", "r²SCAN single point (24 atoms, 224 k-points, spin-polarised): 78 s on 16 vCPUs (AMD EPYC).", "Together these used 62 vCPU-minutes."]}}